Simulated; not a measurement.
{"formula": "La3B2N4", "space_group": "Immm", "property": "vacancy", "of": {"defect": "N vacancy", "charge": 0}, "method": {"name": "r²SCAN supercell, relaxed in a fixed cell", "program": "dft", "known_error": "In 25 pure metals the vacancy's energy was 0.3 eV from the measured one on average and up to 1.1 eV off; no alloy or metallic compound was checked, and of magnetic compounds only two oxides, whose O vacancies were 0.3 and 0.9 eV too high."}, "notes": ["It is in a supercell of 72 atoms that repeats every 9.7 Å.", "Its cell was run without spin, so no moment was looked for.", "In the compound the chemical potential of N is at most its element's, and wherever it is lower, the vacancy costs less by as much."], "values": {"formation_energy_with_its_atom_put_in_its_element_eV": 3.21, "the_same_with_no_atom_moved_eV": 3.47, "element_as": "N₂ molecules", "change_of_net_moment_muB": null}, "structure": {"cell": {"a": 3.632, "b": 6.418, "c": 11.003}, "sites": [["La", "2a", 0, 0, 0], ["La", "4j", 0.5, 0, 0.2993], ["B", "4h", 0, 0.1417, 0.5], ["N", "8l", 0, 0.2542, 0.3829]], "relaxed_in": "r²SCAN", "starting_structure": "a calculated one from the Materials Project"}, "ground_state": {"method": "r²SCAN", "program": "dft", "energy_above_hull_meV_per_atom": 0, "magnetic_order": "none"}, "notes_on_the_results": {"notes": ["Relaxing moves the nearest atom, B, by 0.05 Å outwards.", "A learned potential (PET-OMat) gave DFT its first guess, and found no other low minimum by pushing the atoms around this vacancy."]}, "run_times": {"this_property": ["The learned potential PET-OMat, relaxations of a supercell with a vacancy (71 atoms, 1 defect position): 42 s on 16 vCPUs (AMD EPYC).", "r²SCAN relaxation in a fixed cell, 2 runs (16 k-points): 41 s (71 atoms, 6 steps) and 42 s (72 atoms, 4 steps) on 16 vCPUs (AMD EPYC).", "r²SCAN single point, 3 runs: from 7 s (9 atoms, 1,152 k-points) to 2.9 min (71 atoms, 144 k-points) on 16 vCPUs (AMD EPYC), summing to 3.6 min.", "r²SCAN single point (9 atoms, 128 k-points): 5 s on 4 vCPUs (AMD EPYC).", "Together these used 92 vCPU-minutes.", "Its runs, timed or not, include those on the perfect crystal, but not any shared ones behind its element's energy."]}}